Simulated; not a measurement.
{"material": "amorphous SiO₂/largely crystalline HfO₂ with an oxide layer of Nb", "family": "dipole layers between amorphous silica and largely crystalline hafnia", "design": {"dopant": "Nb", "codopant": null, "share": 50}, "added_cations_1e14_per_cm2": {"Nb": 7.26}, "method": "Learned potentials made this structure. NEP89 quenched the two films, and PET-MAD relaxed them, and then, with every mass set to 25 u, melted the middle of the stack at 5000 K, held it at 3200 K for 4.5 ps, cooled it to 1400 K in 9 ps and then to 100 K, and relaxed it. r²SCAN at 500 eV (PAW, Γ point, dipole correction) then relaxed it for up to 12 steps, towards 0.12 eV/Å. Atoms tagged 0 stayed where the potentials put them, and those tagged 2 moved as one body. The undoped stacks' and crystalline oxides' values were calculated beforehand in the DFT code, with the same PAW files. A threshold shift is the vacuum step of a blank, which is the same stack with a layer of HfO₂, less this stack's.", "check_against_measurements": "This method missed its check: for six elements, differences between mean shifts were 0.32 V off, where 0.25 was allowed and predicting no change gives 0.44. That supports a large change's direction, and not its size. The other quantities are unchecked. No measured shift was compared for Nb.", "limits": "There is no silicon channel, gate metal or fixed charge, and the layer was put at the interface by hand. The potentials have no explicit long-range electrostatics. PET-MAD's energies favour large dipoles more than r²SCAN's do, so it probably exaggerates differences between layers. The slab's free faces can set its gap. The melt's height is fixed by an assumed volume for each oxide, which the added thickness mostly repeats.", "note": "This is one small glass. Its step scatters from glass to glass by 0.6 to 1.2 V, depending on the layer, so only the mean of many is a prediction. A state's shares are as the DFT code divides it among the atoms, and another division would give other shares.", "zero_of_the_shifts": "The blank only adds HfO₂ to HfO₂, which should shift nothing, yet its vacuum step lies 0.26 ± 0.05 V from that of the stack with no layer, for an unknown cause. So the zero of these shifts is unsure by about that much, and those from the blank were mostly more negative than the measured ones. This layer's mean shift is negative from the blank and positive from the stack with no layer, so the calculation doesn't show which way it moves a threshold.", "threshold_shift_of_all_cells_V": {"mean": -0.194, "standard_error": 0.054, "cells": 128, "mean_from_the_stack_with_no_layer": 0.071}, "r2SCAN": {"vacuum_step_hafnia_less_silica_eV": -0.949, "slab_gap_eV": 3.343, "highest_filled_state_shares": {"O": 0.94, "Si": 0.0, "Hf": 0.04, "Nb": 0.01}, "lowest_empty_state_shares": {"O": 0.3, "Si": 0.02, "Hf": 0.02, "Nb": 0.67}, "threshold_shift_V": -0.995, "largest_force_left_eV_per_angstrom": 0.085, "dopants": {"Nb": {"effective_coordination_number": 4.84, "oxygen_bond_angstrom": 1.927, "share_of_its_oxygens_on_Si": 0.21, "share_of_its_oxygens_on_Hf": 0.59}}, "Si_O_Si_bridges": 43, "oxygens_on_one_Si": 10, "O_O_bonds": 0}, "structure_from_the_learned_potentials": {"cell_angstrom": [10.5, 10.5, 30.0], "elements": "O O O O O Si Si O Si Si Si Si O O O O O O Si O O O Si O Si Si O Si Si O O O O O O Si O O O O Si O O O O Si Si Si O O O Si Si Si O O O O O O O Si O O O Si O O Si Si O O Hf Hf O Hf Hf O Hf O O O O O Hf O O O O Hf O O Hf Hf Hf Hf Hf O Hf O O Hf Hf O O O O O O O O Hf O O Hf O Hf O O O O O Hf O O Hf O O O O O Hf O O O O Hf O Hf O O O Hf O O O O O O O O Nb O O Nb Nb Nb Nb O O O O O O O O O Nb Nb O Nb O", "tags": "1110001010101101001111000100110001011100111010110101001111011100011100002121211222111211111221211111222121112222222222212111111221222111211212221111111111111111111111111111", "positions_angstrom": [[7.792, 0.068, 10.537], [1.635, 7.626, 10.126], [0.384, 9.081, 13.004], [3.056, 2.138, 5.423], [9.836, 2.84, 7.715], [6.588, 8.017, 8.672], [9.92, 8.479, 11.85], [6.633, 6.939, 7.468], [2.729, 8.866, 10.059], [5.746, 5.693, 6.98], [4.989, 5.03, 13.014], [9.728, 3.36, 6.161], [9.934, 9.149, 10.337], [3.935, 4.205, 12.118], [7.892, 8.933, 8.518], [2.634, 2.474, 10.684], [4.562, 0.267, 6.59], [6.863, 2.815, 7.655], [5.426, 7.734, 11.349], [0.164, 4.263, 11.341], [4.381, 1.034, 12.058], [6.425, 7.345, 10.124], [1.737, 2.535, 6.256], [1.404, 1.349, 7.332], [3.181, 6.99, 6.836], [2.009, 6.245, 9.355], [0.522, 5.616, 8.664], [4.098, 9.515, 7.456], [7.924, 3.765, 12.885], [2.177, 10.043, 11.058], [2.936, 9.624, 8.608], [5.341, 8.984, 8.346], [10.031, 4.957, 6.286], [8.605, 2.742, 11.743], [1.696, 6.51, 6.434], [10.208, 2.677, 11.292], [3.996, 8.187, 10.785], [9.735, 4.604, 16.372], [3.284, 7.019, 8.47], [5.412, 4.876, 8.341], [3.643, 3.739, 10.62], [0.09, 1.912, 9.886], [6.319, 4.045, 13.058], [1.871, 3.975, 7.025], [2.823, 4.978, 9.943], [6.883, 3.196, 6.061], [10.042, 3.892, 14.974], [10.072, 5.388, 12.386], [3.531, 8.483, 6.334], [0.175, 4.99, 13.871], [0.426, 2.668, 5.3], [0.413, 8.815, 14.632], [5.512, 3.273, 8.456], [0.095, 1.511, 8.288], [8.441, 8.848, 12.416], [8.462, 5.236, 12.461], [10.273, 6.888, 11.848], [2.869, 1.289, 13.915], [6.562, 4.777, 5.931], [5.961, 9.089, 12.039], [8.655, 3.346, 14.277], [8.81, 9.92, 9.402], [9.449, 0.382, 8.19], [4.343, 6.039, 6.255], [8.344, 2.953, 5.453], [7.337, 9.96, 12.002], [5.052, 3.146, 10.005], [5.355, 6.47, 12.344], [0.892, 5.282, 7.126], [4.426, 1.811, 6.214], [4.299, 2.592, 7.637], [5.72, 2.302, 5.365], [7.436, 1.798, 24.27], [0.148, 3.225, 20.482], [2.183, 0.655, 24.689], [0.34, 8.052, 20.441], [3.935, 1.805, 24.269], [5.466, 9.616, 21.044], [4.478, 9.415, 16.879], [2.18, 5.908, 24.697], [0.432, 3.058, 22.69], [9.183, 8.348, 24.638], [8.958, 3.401, 19.001], [7.522, 10.206, 15.831], [4.207, 3.294, 20.526], [5.687, 0.654, 24.692], [0.748, 1.459, 19.673], [4.706, 10.025, 14.962], [9.16, 1.779, 20.95], [7.478, 2.953, 20.458], [9.424, 9.63, 20.974], [0.43, 5.584, 22.882], [3.93, 7.058, 24.267], [5.436, 0.576, 19.667], [9.183, 9.716, 23.16], [2.202, 0.1, 19.152], [5.457, 6.255, 18.286], [5.963, 4.455, 21.094], [9.451, 5.2, 18.185], [4.068, 9.568, 18.997], [9.18, 5.906, 24.7], [0.432, 1.801, 24.27], [5.684, 9.719, 23.164], [3.517, 1.513, 19.829], [5.682, 5.91, 24.696], [2.242, 9.466, 20.917], [5.689, 7.081, 20.245], [2.179, 4.098, 20.934], [7.435, 0.333, 22.872], [5.682, 3.097, 24.644], [9.184, 3.093, 24.652], [2.182, 9.722, 23.16], [2.179, 8.35, 24.633], [0.432, 8.31, 22.68], [7.433, 7.055, 24.269], [0.432, 0.336, 22.874], [9.182, 4.465, 23.177], [7.442, 3.056, 22.691], [5.679, 8.351, 24.639], [6.094, 7.999, 17.245], [3.933, 8.31, 22.68], [8.968, 4.473, 21.139], [1.945, 1.348, 15.663], [2.162, 6.864, 20.735], [9.52, 1.033, 17.622], [7.421, 6.256, 20.84], [3.61, 7.158, 18.693], [7.437, 8.305, 22.682], [3.932, 5.583, 22.884], [7.151, 2.624, 16.633], [3.936, 0.336, 22.876], [5.683, 4.471, 23.174], [2.184, 3.096, 24.644], [5.311, 2.295, 14.91], [7.288, 5.456, 18.999], [5.562, 2.831, 18.794], [0.431, 7.057, 24.266], [3.407, 2.551, 16.662], [3.968, 8.19, 20.536], [9.181, 0.65, 24.69], [0.788, 4.32, 18.879], [7.435, 5.582, 22.883], [2.18, 4.469, 23.173], [3.934, 3.058, 22.687], [2.707, 0.026, 17.172], [5.304, 4.876, 16.801], [0.608, 2.715, 15.271], [5.766, 1.923, 21.089], [6.968, 0.625, 13.074], [7.505, 1.022, 19.289], [1.383, 7.469, 14.79], [2.772, 6.346, 15.431], [4.071, 5.361, 14.33], [2.292, 5.557, 16.977], [9.489, 0.387, 19.558], [2.184, 5.677, 19.202], [8.108, 8.431, 16.734], [5.188, 3.036, 16.891], [0.516, 6.728, 18.804], [5.674, 0.464, 17.548], [0.631, 1.817, 12.34], [9.501, 8.465, 15.36], [1.007, 10.161, 15.241], [3.97, 4.816, 19.178], [9.11, 7.082, 20.509], [3.804, 7.674, 16.024], [8.395, 9.39, 18.245], [2.44, 1.14, 12.0], [7.706, 0.967, 17.165], [8.537, 6.755, 17.22], [5.182, 0.885, 13.798], [0.455, 9.528, 18.997]]}, "structure_after_r2SCAN": {"cell_angstrom": [10.5, 10.5, 30.0], "elements": "O O O O O Si Si O Si Si Si Si O O O O O O Si O O O Si O Si Si O Si Si O O O O O O Si O O O O Si O O O O Si Si Si O O O Si Si Si O O O O O O O Si O O O Si O O Si Si O O Hf Hf O Hf Hf O Hf O O O O O Hf O O O O Hf O O Hf Hf Hf Hf Hf O Hf O O Hf Hf O O O O O O O O Hf O O Hf O Hf O O O O O Hf O O Hf O O O O O Hf O O O O Hf O Hf O O O Hf O O O O O O O O Nb O O Nb Nb Nb Nb O O O O O O O O O Nb Nb O Nb O", "tags": "1110001010101101001111000100110001011100111010110101001111011100011100002121211222111211111221211111222121112222222222212111111221222111211212221111111111111111111111111111", "positions_angstrom": [[7.828, 0.068, 10.515], [1.672, 7.632, 10.132], [0.497, 9.142, 12.914], [3.056, 2.138, 5.423], [9.836, 2.84, 7.715], [6.588, 8.017, 8.672], [10.002, 8.513, 11.809], [6.633, 6.939, 7.468], [2.766, 8.872, 10.066], [5.746, 5.693, 6.98], [5.116, 5.013, 12.976], [9.728, 3.36, 6.161], [9.981, 9.163, 10.289], [4.03, 4.191, 12.111], [7.892, 8.933, 8.518], [2.687, 2.488, 10.639], [4.562, 0.267, 6.59], [6.863, 2.815, 7.655], [5.47, 7.748, 11.35], [0.256, 4.296, 11.264], [4.465, 1.042, 11.955], [6.448, 7.346, 10.118], [1.737, 2.535, 6.256], [1.404, 1.349, 7.332], [3.181, 6.99, 6.836], [2.021, 6.249, 9.358], [0.522, 5.616, 8.664], [4.098, 9.515, 7.456], [8.068, 3.801, 12.856], [2.229, 10.07, 11.037], [2.936, 9.624, 8.608], [5.341, 8.984, 8.346], [10.031, 4.957, 6.286], [8.714, 2.767, 11.72], [1.696, 6.51, 6.434], [10.309, 2.707, 11.267], [4.032, 8.195, 10.801], [10.018, 4.707, 16.277], [3.284, 7.019, 8.47], [5.412, 4.876, 8.341], [3.688, 3.755, 10.616], [0.15, 1.912, 9.872], [6.461, 4.064, 12.995], [1.871, 3.975, 7.025], [2.856, 5.002, 9.967], [6.883, 3.196, 6.061], [10.256, 3.951, 14.894], [10.196, 5.425, 12.322], [3.531, 8.483, 6.334], [0.36, 5.032, 13.772], [0.426, 2.668, 5.3], [0.628, 8.858, 14.532], [5.512, 3.273, 8.456], [0.095, 1.511, 8.288], [8.523, 8.862, 12.388], [8.59, 5.273, 12.425], [10.364, 6.929, 11.806], [3.035, 1.358, 13.865], [6.562, 4.777, 5.931], [6.033, 9.088, 12.046], [8.842, 3.421, 14.237], [8.827, 9.913, 9.384], [9.449, 0.382, 8.19], [4.343, 6.039, 6.255], [8.344, 2.953, 5.453], [7.408, 9.962, 11.983], [5.095, 3.151, 10.006], [5.423, 6.468, 12.319], [0.892, 5.282, 7.126], [4.426, 1.811, 6.214], [4.299, 2.592, 7.637], [5.72, 2.302, 5.365], [7.817, 1.858, 24.114], [0.512, 3.281, 20.332], [2.564, 0.714, 24.534], [0.704, 8.128, 20.294], [4.316, 1.864, 24.114], [5.84, 9.676, 20.892], [4.743, 9.44, 16.787], [2.561, 5.968, 24.542], [0.813, 3.118, 22.535], [9.564, 8.407, 24.483], [9.326, 3.448, 18.844], [7.819, 10.236, 15.684], [4.573, 3.355, 20.381], [6.068, 0.714, 24.537], [1.083, 1.541, 19.471], [4.91, 10.092, 14.878], [9.521, 1.837, 20.792], [7.842, 3.028, 20.299], [9.78, 9.695, 20.818], [0.811, 5.643, 22.727], [4.311, 7.118, 24.111], [5.79, 0.64, 19.526], [9.564, 9.775, 23.005], [2.543, 0.177, 19.045], [5.805, 6.273, 18.16], [6.332, 4.523, 20.943], [9.786, 5.288, 18.1], [4.402, 9.644, 18.875], [9.561, 5.966, 24.544], [0.813, 1.86, 24.114], [6.065, 9.779, 23.009], [3.868, 1.582, 19.705], [6.063, 5.97, 24.541], [2.598, 9.529, 20.778], [6.054, 7.145, 20.105], [2.548, 4.167, 20.776], [7.816, 0.392, 22.716], [6.063, 3.156, 24.489], [9.564, 3.152, 24.497], [2.563, 9.781, 23.005], [2.56, 8.409, 24.477], [0.813, 8.369, 22.524], [7.814, 7.115, 24.114], [0.813, 0.396, 22.719], [9.563, 4.525, 23.022], [7.823, 3.115, 22.535], [6.06, 8.41, 24.483], [6.375, 8.029, 17.109], [4.314, 8.37, 22.525], [9.342, 4.536, 20.981], [2.132, 1.396, 15.623], [2.539, 6.931, 20.602], [9.844, 1.085, 17.447], [7.783, 6.333, 20.708], [3.98, 7.241, 18.546], [7.818, 8.364, 22.527], [4.313, 5.642, 22.728], [7.404, 2.632, 16.452], [4.317, 0.396, 22.721], [6.064, 4.53, 23.019], [2.565, 3.155, 24.489], [5.485, 2.377, 14.784], [7.641, 5.484, 18.884], [5.89, 2.874, 18.646], [0.812, 7.117, 24.111], [3.654, 2.589, 16.597], [4.341, 8.25, 20.39], [9.562, 0.709, 24.535], [1.132, 4.404, 18.751], [7.816, 5.642, 22.728], [2.561, 4.528, 23.018], [4.315, 3.118, 22.532], [2.978, 0.058, 17.058], [5.623, 4.903, 16.675], [0.811, 2.767, 15.183], [6.138, 1.992, 20.939], [7.075, 0.661, 13.018], [7.851, 1.091, 19.13], [1.636, 7.546, 14.654], [3.006, 6.418, 15.334], [4.255, 5.324, 14.318], [2.59, 5.654, 16.906], [9.822, 0.452, 19.391], [2.539, 5.747, 19.073], [8.354, 8.472, 16.626], [5.449, 3.068, 16.758], [0.896, 6.824, 18.672], [5.986, 0.493, 17.406], [0.738, 1.878, 12.327], [9.735, 8.461, 15.249], [1.213, 10.214, 15.138], [4.334, 4.889, 19.042], [9.482, 7.129, 20.336], [4.083, 7.733, 15.859], [8.685, 9.467, 18.113], [2.526, 1.165, 11.973], [8.016, 1.003, 17.004], [8.842, 6.838, 17.177], [5.287, 0.951, 13.701], [0.797, 9.598, 18.85]]}, "run_times": ["melt and quench of 2 cells with the learned potential PET-MAD, 64 runs (172 atoms): 2,460 to 5,323 s each on 4 vCPUs (AMD EPYC, Intel Xeon).", "r²SCAN relaxation, 128 runs (172 atoms): 103 to 619 s each on 16 vCPUs (AMD EPYC, Intel Xeon).", "HSE06 single point, 4 runs (172 atoms): 422 to 573 s each on 16 vCPUs (AMD EPYC)."]}